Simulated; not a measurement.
{"formula": "MnO", "space_group": "Fm-3m", "property": "the optical frequencies, with the atoms that move in each", "method": {"name": "lattice dynamics at Γ, starting from the crystal as relaxed in revPBE+D3", "program": "our DFT code", "run_in": "revPBE+D3", "as_run": ["Our DFT code calculated the vibrations at Γ by perturbation theory in revPBE+D3, for the relaxed crystal, in its magnetic order and averaged over that order's domains."], "in_general": "The harmonic frequencies at the zone centre of the primitive cell are calculated in the ground state's own method and magnetic order, for a metal or an insulator. They leave out the longitudinal shift, anharmonicity and the rest of the zone, so they can't show that a crystal is stable. Against 15 or more crystals' measurements, r²SCAN's and HSE06's highest frequency was typically 2 or 3% off, more if soft. Our DFT code gives the force constants, or VASP the forces on displaced atoms, from which our own scripts take them. The scripts impose the crystal's symmetry and the acoustic sum rule, and find the modes."}, "notes": ["Our DFT code calculated the vibrations at Γ by perturbation theory in revPBE+D3, for the relaxed crystal, in its magnetic order and averaged over that order's domains."], "caution": "Some of these results are doubtful; see the notes after them.", "structure": {"cell": {"a": 4.457}, "sites": [["Mn", "4a", 0, 0, 0], ["O", "4b", 0.5, 0.5, 0.5]], "relaxed_in": "revPBE+D3", "starting_structure": "a measured one from the Crystallography Open Database"}, "values": {"lowest_optical_vibration_at_Γ_in_cm⁻¹": 169, "highest_vibration_at_Γ_without_the_longitudinal_shift_in_cm⁻¹": 169}, "notes_on_the_results": {"notes": ["Optical vibrations at Γ in cm⁻¹: 169 (×3). Its kinetic energy is 77% O and 23% Mn. In a polar crystal these are the transverse frequencies.", "Each element's frequency in cm⁻¹, if one of its atoms moved in every primitive cell, all in step, with the other atoms held, as a root mean square over sites and directions: Mn 80 and O 149. That leaves out the forces between an atom and its own copies, the nearest 3.2 Å away, so an atom that moved alone could be far faster. The root mean square of all the frequencies at Γ, with the three acoustic ones as zero, is 120 cm⁻¹."], "on_the_method": {"caveats": ["D3's coefficients change steeply with this crystal's size, which may have given it a false cell, energy, modulus or magnetic order."]}}, "run_times": {"this_calculation": ["Our DFT code, revPBE+D3 DFPT Γ-point phonons with their ground state (4 atoms, 432 k-points, spin-polarised): 23 s on 4 vCPUs (Intel Xeon)."]}}